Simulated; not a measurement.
{"formula": "Sc2RuGeSi", "space_group": "C2/m", "property": "relaxed structure and formation energy", "method": {"name": "r²SCAN", "program": "dft", "known_error": "On alloys and other crystals with few anions or none in our tests, it missed measured formation enthalpies by 0.05 eV per atom and volumes by 1.5% on average. Its competing phases and elements may have used any of our builds. Put on one zero, their energies agreed within 0.13 meV per atom in nine of ten, but about one magnetic run in fifty ended in another state."}, "notes": ["A learned potential took the relaxation's first steps, and DFT finished it. No distortion of lower symmetry was looked for, except any that an order of spins or orbitals brings, so the crystal may be unstable against one.", "The hull is built from a list of measured and predicted phases of these elements, in the same method. Most of those were relaxed by a learned potential and then loosely by DFT, which in a few left the potential's cell as it was.", "In our tests the cohesive energies of 22 transition metals missed by 0.4 eV per atom on average, and a compound carries its elements' errors in proportion.", "The states at the Fermi level are averaged over about 0.1 eV.", "A label such as Sc1 counts that element's sites, in the structure's order.", "Our list of phases has no other structure of this formula, so none was compared."], "structure": {"cell": {"a": 10.114, "b": 4.068, "c": 9.608, "beta": 117.87}, "sites": [["Sc", "4i", 0.0026, 0, 0.1712], ["Sc", "4i", 0.1826, 0, 0.6138], ["Ru", "4i", 0.2677, 0, 0.1266], ["Ge", "4i", 0.4791, 0, 0.6225], ["Si", "4i", 0.3603, 0, 0.9365]], "relaxed_in": "r²SCAN", "before_relaxation": {"source": "a calculated one, made by putting other elements into a structure from the Materials Project or the Crystallography Open Database and relaxing it with the learned potential PET-OMat", "space_group": "C2/m", "cell": {"a": 10.146, "b": 4.075, "c": 9.637, "beta": 117.79}, "sites": [["Sc", "4i", 0.0036, 0, 0.1728], ["Sc", "4i", 0.1815, 0, 0.6131], ["Ru", "4i", 0.2696, 0, 0.1273], ["Ge", "4i", 0.4766, 0, 0.6218], ["Si", "4i", 0.3605, 0, 0.9348]]}}, "values": {"formation_energy_eV_per_atom": -0.941, "energy_above_hull_meV_per_atom": 2, "cohesive_energy_eV_per_atom": 5.52, "band_gap_eV": 0.0, "states_at_fermi_level_per_eV_per_atom": 0.52, "unenhanced_sommerfeld_coefficient_mJ_per_K2_per_mol_of_atoms": 1.24, "density_g_per_cm3": 5.54, "volume_Å3_per_atom": 17.47, "magnetic_order": "none", "dimensions_of_bonding": 3, "is_polar": false, "nearest_neighbours_Å": {"Ru–Si": 2.33, "Ru–Ge": 2.57, "Sc–Si": 2.76, "Sc–Ge": 2.79}, "neighbours": {"Sc1": "2 Ge at 2.79 Å, 4 Si (2 at 2.87 and 2 at 2.91 Å), 4 Ru (1 at 2.89, 1 at 2.91 and 2 at 3.00 Å) and 4 Sc (1 at 3.27, 1 at 3.37 and 2 at 3.52 Å) [1 more Si at 3.32 Å]", "Sc2": "1 Si at 2.76 Å, 5 Ge (2 at 2.91, 2 at 2.92 and 1 at 2.96 Å), 2 Ru at 3.07 Å and 7 Sc at 3.30 to 3.76 Å", "Ru": "3 Si (2 at 2.33 and 1 at 2.41 Å), 1 Ge at 2.57 Å, 6 Sc at 2.89 to 3.07 Å and 2 Ru at 3.06 Å", "Ge": "1 Ru at 2.57 Å, 1 Ge at 2.58 Å and 7 Sc at 2.79 to 2.96 Å", "Si": "3 Ru (2 at 2.33 and 1 at 2.41 Å), 1 Si at 2.50 Å and 5 Sc (1 at 2.76, 2 at 2.87 and 2 at 2.91 Å)"}, "shortest_distances_of_other_pairs_Å": {"Ge–Si": 3.73}, "lowest_mixture_of_other_formulas": [{"formula": "Sc5Ge4", "space_group": "Pnma", "share_of_atoms": 0.4, "formation_energy_eV_per_atom": -0.927, "structure_is_from": "the Materials Project"}, {"formula": "ScRuSi", "space_group": "P-62m", "share_of_atoms": 0.3, "formation_energy_eV_per_atom": -0.969, "structure_is_from": "the Materials Project"}, {"formula": "Sc2Ru3Si4", "space_group": "C2/c", "share_of_atoms": 0.2, "formation_energy_eV_per_atom": -0.931}, {"formula": "Sc3Ru3Ge2Si", "space_group": "P-62m", "share_of_atoms": 0.1, "formation_energy_eV_per_atom": -0.956, "structure_is_from": "OQMD"}], "energy_above_that_mixture_meV_per_atom": 2}, "notes_on_the_results": {"notes": ["The formation energy is relative to hcp Sc (ferromagnetic in r²SCAN, unlike the real metal; the moments lower that metal by about 40 meV per Sc atom), hcp Ru, diamond Ge and diamond Si.", "No lower state came from starting with parallel or opposed spins."]}, "run_times": {"relaxation_and_ground_state": ["The learned potential PET-MAD, first guess at the structure, which DFT may not use (10 atoms): 18 s on 4 vCPUs (AMD EPYC).", "r²SCAN single point, 4 runs (10 atoms): from 15 s (240 k-points, light settings) to 22 s (64 k-points, spin-polarised) on 4 vCPUs (AMD EPYC), summing to 69 s.", "r²SCAN single point, 9 runs: from 9 s (10 atoms, 200 k-points, spin-polarised, light settings) to 27 s (20 atoms, 120 k-points, spin-polarised, light settings) on 16 vCPUs (AMD EPYC), summing to 2.4 min.", "r²SCAN relaxation (10 atoms, 240 k-points, 5 steps): 14 s on 16 vCPUs (AMD EPYC).", "r²SCAN single point with band energies (10 atoms, 288 k-points, bands at 346 k-points): 15 s on 16 vCPUs (AMD EPYC).", "Together these used 52 vCPU-minutes."]}}